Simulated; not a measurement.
{"formula": "C10H12Cu2N10O2", "space_group": "P2_1/c", "property": "electric field gradients and quadrupole couplings", "method": {"name": "r²SCAN+rVV10", "program": "dft", "known_error": "In our tests on 74 crystals, none a known magnet or with a U, 83 quadrupole couplings lay typically 10% from the measured ones, but small ones can be far off, and in four salts with nearly degenerate d orbitals Fe's Mössbauer splittings were mostly 1.6 to 3 times too large."}, "notes": ["The gradients are for atoms at rest. Vzz is the tensor's principal value of largest size. A coupling is the size of eQVzz/h, for the isotope's tabulated quadrupole moment Q (Stone, IAEA, INDC(NDS)-0833, 2021). A site's number counts its element's sites in the structure's order.", "The gradients are those of the magnetic state, whose order, uneven filling of the orbitals or slight distortion can give a site a gradient or an asymmetry that the structure's symmetry forbids. Where it makes a site's atoms differ, the largest is given. An NQR line leaves out the hyperfine field of that order, which would split it.", "Our tests had no ²H, and no ¹⁴N in a molecule. Where water or a CH₃, NH₃ or NH₄ group turns, a measured coupling is an average, and can be far smaller.", "The remaining notes are on the crystal's structure and ground state.", "r²SCAN binds monovalent Cu in oxides too weakly against divalent Cu and the metal, by about 0.1 eV for each Cu atom in our test against measurement. So it makes Cu₂O unstable against CuO and Cu, though the real one is stable.", "Without a U, the gap in r²SCAN+rVV10 of a compound with moments on an open d shell can be several times too narrow.", "r²SCAN+rVV10 can choose the wrong magnetic order, or give one to a crystal that really has none."], "values": {"sites": {"Cu": {"Vzz_1e21_V_per_m2": -10.7, "asymmetry": 0.49, "Vzz_axis": "at 81° to its shortest bond (to N)", "isotope": "63Cu", "quadrupole_coupling_size_MHz": 56.9, "highest_NQR_line_MHz": 29.6}, "C1": {"Vzz_1e21_V_per_m2": 2.83, "asymmetry": 0.69}, "C2": {"Vzz_1e21_V_per_m2": -2.57, "asymmetry": 0.14}, "C3": {"Vzz_1e21_V_per_m2": -2.45, "asymmetry": 0.09}, "C4": {"Vzz_1e21_V_per_m2": 2.67, "asymmetry": 0.33}, "C5": {"Vzz_1e21_V_per_m2": 2.59, "asymmetry": 0.26}, "O": {"Vzz_1e21_V_per_m2": 10.8, "asymmetry": 0.47, "isotope": "17O", "quadrupole_coupling_size_MHz": 6.71, "highest_NQR_line_MHz": 1.93}, "N1": {"Vzz_1e21_V_per_m2": 2.25, "asymmetry": 0.55, "isotope": "14N", "quadrupole_coupling_size_MHz": 1.11, "highest_NQR_line_MHz": 0.99}, "N2": {"Vzz_1e21_V_per_m2": 4.42, "asymmetry": 0.22, "isotope": "14N", "quadrupole_coupling_size_MHz": 2.19, "highest_NQR_line_MHz": 1.76}, "N3": {"Vzz_1e21_V_per_m2": -3.56, "asymmetry": 0.68, "isotope": "14N", "quadrupole_coupling_size_MHz": 1.76, "highest_NQR_line_MHz": 1.62}, "N4": {"Vzz_1e21_V_per_m2": -5.13, "asymmetry": 0.62, "isotope": "14N", "quadrupole_coupling_size_MHz": 2.53, "highest_NQR_line_MHz": 2.29}, "N5": {"Vzz_1e21_V_per_m2": 8.12, "asymmetry": 0.44, "isotope": "14N", "quadrupole_coupling_size_MHz": 4.01, "highest_NQR_line_MHz": 3.45}, "H1": {"Vzz_1e21_V_per_m2": 2.9, "asymmetry": 0.12, "isotope": "2H", "quadrupole_coupling_size_MHz": 0.2, "highest_NQR_line_MHz": 0.157}, "H2": {"Vzz_1e21_V_per_m2": 2.74, "asymmetry": 0.04, "isotope": "2H", "quadrupole_coupling_size_MHz": 0.189, "highest_NQR_line_MHz": 0.144}, "H3": {"Vzz_1e21_V_per_m2": 2.8, "asymmetry": 0.05, "isotope": "2H", "quadrupole_coupling_size_MHz": 0.193, "highest_NQR_line_MHz": 0.147}, "H4": {"Vzz_1e21_V_per_m2": 3.22, "asymmetry": 0.12, "isotope": "2H", "quadrupole_coupling_size_MHz": 0.222, "highest_NQR_line_MHz": 0.173}, "H5": {"Vzz_1e21_V_per_m2": 2.64, "asymmetry": 0.04, "isotope": "2H", "quadrupole_coupling_size_MHz": 0.182, "highest_NQR_line_MHz": 0.138}, "H6": {"Vzz_1e21_V_per_m2": 2.63, "asymmetry": 0.04, "isotope": "2H", "quadrupole_coupling_size_MHz": 0.182, "highest_NQR_line_MHz": 0.138}}}, "structure": {"cell": {"a": 6.93, "b": 9.65, "c": 11.488, "beta": 113.86}, "sites": [["Cu", "4e", 0.0721, 0.1333, 0.2163], ["C", "4e", 0.0924, 0.0359, 0.9946], ["C", "4e", 0.1711, 0.672, 0.1127], ["C", "4e", 0.2538, 0.5959, 0.9496], ["C", "4e", 0.3311, 0.1605, 0.6737], ["C", "4e", 0.3541, 0.2156, 0.0986], ["O", "4e", 0.1389, 0.006, 0.9011], ["N", "4e", 0.0928, 0.6737, 0.1856], ["N", "4e", 0.1825, 0.1232, 0.0866], ["N", "4e", 0.2507, 0.5255, 0.8661], ["N", "4e", 0.2856, 0.212, 0.7808], ["N", "4e", 0.273, 0.682, 0.0408], ["H", "4e", 0.2362, 0.1334, 0.8223], ["H", "4e", 0.1952, 0.0992, 0.6129], ["H", "4e", 0.3445, 0.2497, 0.0059], ["H", "4e", 0.4203, 0.2473, 0.3485], ["H", "4e", 0.4714, 0.0946, 0.7055], ["H", "4e", 0.5069, 0.1642, 0.148]], "relaxed_in": "r²SCAN+rVV10", "starting_structure": "a measured one from the Crystallography Open Database"}, "ground_state": {"method": "r²SCAN+rVV10", "program": "dft", "energy_above_hull_meV_per_atom": 234, "magnetic_order": "antiferromagnetic"}, "notes_on_the_results": {"notes": ["By Löwdin's projections, Cu's d orbitals hold 9.32 electrons, and dxy + dx²−y² − (dxz + dyz)/2 − dz² is −0.54, with z along the axis of Vzz. These counts move charge from anions to cations, so they compare only between sites with like neighbours, and to about 0.03 electron. A positive imbalance makes Vzz more positive, but uneven p orbitals, which aren't counted, often outweigh it.", "The remaining notes are on the crystal's structure and ground state.", "Its volume ends 6% smaller than in the measured structure from which it began. The calculation leaves out thermal and zero-point expansion."]}, "run_times": {"this_property": ["r²SCAN+rVV10 single point with electric field gradients (72 atoms, 60 k-points, spin-polarised): 3.2 min on 16 vCPUs (AMD EPYC).", "r²SCAN+rVV10 single point (72 atoms, 60 k-points, spin-polarised): 3.1 min on 16 vCPUs (AMD EPYC).", "Together these used 1.7 vCPU-hours."]}}